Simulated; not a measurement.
{"formula": "TiS2", "space_group": "R-3m", "property": "vacancy", "of": {"defect": "S vacancy", "charge": 0}, "method": {"name": "r²SCAN+rVV10 supercell, relaxed in a fixed cell", "program": "dft", "known_error": "In 25 pure metals the vacancy's energy was 0.3 eV from the measured one on average and up to 1.1 eV off, and five vacancies other than O's in compounds with a gap were 0.2 to 1.1 eV too low; no alloy or metallic compound was checked, and of magnetic compounds only two oxides, whose O vacancies were 0.3 and 0.9 eV too high."}, "notes": ["It is in a supercell of 75 atoms that repeats every 11.7 Å.", "In the compound the chemical potential of S is at most its element's, and wherever it is lower, the vacancy costs less by as much.", "This functional tends to spread electrons that may really be localised, with a distortion and a deep level, and no starting structure was made to localise one.", "Only the neutral defect was calculated, though in a crystal with a gap a charged one may cost less."], "caution": "Some of these results are doubtful; see the notes after them.", "structure": {"cell": {"a": 3.41, "c": 18.91}, "sites": [["Ti", "3a", 0, 0, 0], ["S", "6c", 0, 0, 0.4076]], "relaxed_in": "r²SCAN+rVV10", "starting_structure": "a calculated one from the Materials Project"}, "values": {"formation_energy_with_its_atom_put_in_its_element_eV": 1.54, "the_same_with_no_atom_moved_eV": 3.21, "element_as": "orthorhombic S₈ (space group Fddd)", "change_of_net_moment_muB": 0.0}, "ground_state": {"method": "r²SCAN+rVV10", "program": "dft", "energy_above_hull_meV_per_atom": 27, "magnetic_order": "none"}, "notes_on_the_results": {"notes": ["Relaxing moves the nearest atoms: 3 Ti by 0.40 Å outwards on average.", "The crystal's gap in r²SCAN+rVV10 is 0.16 eV, and the vacancy leaves 2.0 electrons in the conduction band or near it. Electrons or holes crowd the band of so small a cell, and an estimate of that, 0.14 eV, has been taken off the energy. Even so, the vacancy's energy can lie 0.5 eV from a lone one's.", "A learned potential (PET-OMat) gave DFT its first guess, and found no other low minimum by pushing the atoms around this vacancy. From the undistorted crystal, DFT reached the same energy.", "The remaining notes are on the crystal's structure and ground state.", "The crystal's relaxation moved far from the starting structure.", "The crystal lies 27 meV per atom above another structure of this formula, one from the Materials Project in space group P-3m1.", "In r²SCAN+rVV10, a gap as narrow as this crystal's is often half the real one, or less."]}, "run_times": {"this_property": ["The learned potential PET-OMat, relaxations of a supercell with a vacancy (74 atoms, 1 defect position): 34 s on 16 vCPUs (AMD EPYC).", "r²SCAN+rVV10 relaxation in a fixed cell, 3 runs (2×2×2 k-mesh): from 28 s (74 atoms, 5 steps) to 49 s (74 atoms, 9 steps) on 16 vCPUs (AMD EPYC), summing to 1.9 min.", "r²SCAN+rVV10 single point, 6 runs (74 atoms): from 17 s (2×2×2 k-mesh) to 52 s (2×2×2 k-mesh, spin-polarised) on 16 vCPUs (AMD EPYC), summing to 3.8 min.", "r²SCAN+rVV10 single point, 2 runs (3 atoms): 4 s (200 k-points) and 5 s (800 k-points) on 4 vCPUs (AMD EPYC).", "Together these used 1.7 vCPU-hours.", "Its runs, timed or not, include those on the perfect crystal, but not any shared ones behind its element's energy."]}}